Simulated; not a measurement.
{"formula": "Fe5Co3", "space_group": "Pmmm", "property": "plasma frequency and Fermi velocity", "method": {"name": "r²SCAN", "program": "The DFT code and BoltzTraP2 26.3.1", "known_error": "In our tests on 28 metals, its plasma frequencies missed the measured ones by 13% in the median and were mostly too high, most of all in the magnets Fe and FeSn, at 1.7 and 2.6 times the measured."}, "notes": ["BoltzTraP2 interpolated the bands from 2525 irreducible k-points. The sums over the Fermi surface are at 300 K, without spin–orbit coupling. The plasma frequency is Drude's, unscreened. All electrons are taken to have one mean free path λ, which isn't calculated. Correlations that make electrons heavier are left out.", "These are the figures of the magnetic order that is given, and can change much with that order.", "The remaining notes are on the crystal's structure and ground state.", "r²SCAN can give a metal moments that are too large, or that the real one lacks, and can choose the wrong order."], "structure": {"cell": {"a": 2.83, "b": 4.016, "c": 8.039}, "sites": [["Fe", "1a", 0, 0, 0], ["Fe", "1c", 0, 0, 0.5], ["Fe", "1f", 0.5, 0.5, 0], ["Fe", "2r", 0, 0.5, 0.2511], ["Co", "1h", 0.5, 0.5, 0.5], ["Co", "2s", 0.5, 0, 0.2514]], "relaxed_in": "r²SCAN", "starting_structure": "a calculated one from the Alexandria database"}, "values": {"plasma_frequency_eV": 6.06, "rms_fermi_velocity_1e5_m_per_s": 7.33, "resistivity_times_mean_free_path_1e-16_ohm_m2": 12.7, "lowest_plasma_frequency_eV": 6.02, "highest_plasma_frequency_eV": 6.11, "resistivity_times_mean_free_path_along_best_axis_1e-16_ohm_m2": 11.9, "resistivity_times_mean_free_path_along_worst_axis_1e-16_ohm_m2": 13.5, "spin_polarisation_of_current_percent": 90}, "ground_state": {"method": "r²SCAN", "program": "dft", "energy_above_hull_meV_per_atom": 0, "magnetic_order": "ferromagnetic"}, "notes_on_the_results": {"notes": ["The plasma frequency is 6.11 eV along a, 6.06 along c and 6.02 along b, with a root mean square of 6.06.", "The resistivity times λ is 11.9 × 10⁻¹⁶ Ω m² along a, 12.8 along c and 13.5 along b, with a harmonic mean of 12.7.", "The mean plasma frequency is 5.91 eV for the majority spin and 1.34 eV for the minority spin, which add in squares. In these sums the two spins have 0.13 and 0.17 states per eV and atom, with root-mean-square velocities of 10.7 and 2.18 × 10⁵ m/s. With one relaxation time, the current's spin polarisation is 90%, in favour of the majority spin."]}, "run_times": {"this_property": ["r²SCAN single point with band energies, 14 runs (8 atoms, 936 k-points, spin-polarised): from 10 s (bands at 308 k-points) to 76 s (bands at 421 k-points) on 16 vCPUs, summing to 6.2 min.", "BoltzTraP2, band interpolation and Boltzmann transport, 4 runs (8 atoms, 14 bands): from 20 s (150 irreducible k-points) to 62 s (2,525 irreducible k-points) on 4 vCPUs (AMD EPYC), summing to 2.2 min.", "Together these used 1.8 vCPU-hours."]}}